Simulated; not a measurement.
{"formula": "Li3Y2BiSe6", "space_group": "C2/m", "property": "orbital make-up of the electronic states", "method": {"name": "r²SCAN, with Löwdin's projections of the states", "program": "our DFT code", "known_error": "In our tests on 61 crystals, our DFT code and VASP agreed within 0.05 eV on a centre and 1 point on a share nine times in ten, but another choice of orbitals often changes a share by 10 to 60% of itself, and typically moves a centre by 0.1 eV, or by 0.3 for an early metal's d and 0.7 for a metal's p."}, "notes": ["Our DFT code projects the states on free atoms' orbitals, made orthogonal by Löwdin's method, and our own script averages over energy, so counts and shares are approximate.", "A shell's centre is the mean energy of the middle 80% of its filled states, over all its element's atoms, and its marks are the means around their 10% and 90% points. Its count includes its share of the bonds, so a formally empty shell has one too.", "Energies are from the valence-band top, and states are counted down to −17 eV. A shell may have gaps between its marks, so its centre is a mean and needn't be a level. Weight in a distant band can pull a mark far out, and the centre too.", "The shares of the highest filled and the lowest empty state are means over any states that are degenerate with them. Those within 0.3 eV can differ, since a flatter band nearby can outweigh that state.", "The rest of the states lies in shells that aren't named, such as most elements' outer s, or in no orbital, as between the atoms. Most metals' empty p shells aren't projected on, so their neighbours' counts and shares take in part of that weight.", "The d shell of Y is wide enough to take in part of the neighbours' states, so its weight in the filled states can be too high.", "These states are calculated without spin–orbit coupling, which would split Bi 6p and Se 4p.", "The remaining notes are on the crystal's structure and ground state.", "Without spin–orbit coupling, the gap in r²SCAN of a compound of Pb, Bi or Po can be far wider than the real one, as it is in PbTe and Bi₂Te₃.", "With spin–orbit coupling a gap in r²SCAN is usually too narrow, so it needn't be nearer the real one than the gap without."], "values": {"filled_shells": {"Y 4d": {"electrons_per_atom": 1.8, "centre_eV": null, "lower_mark_eV": null, "upper_mark_eV": -0.9}, "Bi 6s": {"electrons_per_atom": 2.0, "centre_eV": -9.76, "lower_mark_eV": -13.0, "upper_mark_eV": -2.3}, "Bi 6p": {"electrons_per_atom": 2.2, "centre_eV": null, "lower_mark_eV": null, "upper_mark_eV": -1.8}, "Se 4p": {"electrons_per_atom": 4.9, "centre_eV": -1.79, "lower_mark_eV": -3.4, "upper_mark_eV": -0.6}}, "shares_within_0.3_eV_of_the_valence_band_top_percent": {"Se 4p": 83, "Bi 6s": 8, "Y 4d": 6, "the rest": 2}, "shares_within_0.3_eV_of_the_conduction_band_bottom_percent": {"Y 4d": 73, "Se 4p": 10, "Bi 6p": 5, "the rest": 12}, "shares_of_the_highest_filled_state_percent": {"Se 4p": 78, "Bi 6s": 11, "Y 4d": 9, "the rest": 2}, "shares_of_the_lowest_empty_state_percent": {"Y 4d": 78, "Se 4p": 9, "the rest": 13}}, "structure": {"cell": {"a": 7.082, "b": 12.271, "c": 6.935, "beta": 109.9}, "sites": [["Li", "2a", 0, 0, 0], ["Li", "4g", 0, 0.3404, 0], ["Y", "4h", 0, 0.1674, 0.5], ["Bi", "2d", 0, 0.5, 0.5], ["Se", "4i", 0.2453, 0, 0.7548], ["Se", "8j", 0.2454, 0.1696, 0.2454]], "relaxed_in": "r²SCAN", "starting_structure": "a calculated one from the Alexandria database"}, "ground_state": {"method": "r²SCAN", "program": "our DFT code", "energy_above_hull_meV_per_atom": 4, "magnetic_order": "none"}, "notes_on_the_results": {"notes": ["Part of Y 4d lies far down, among the s bands, which pull its lower mark down to −11.2 eV, and can pull its centre too, which comes out at −2.92 eV, so neither is given as a value.", "Part of Bi 6p lies far down, among the s bands, which pull its lower mark down to −10.6 eV, and can pull its centre too, which comes out at −3.86 eV, so neither is given as a value."]}, "run_times": {"this_property": ["Our DFT code, r²SCAN single point with density of states (12 atoms, 100 k-points, 900-point k-mesh for the density of states): 42 s on 16 vCPUs (Intel Xeon)."]}}